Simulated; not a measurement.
{"formula": "PtAuGe3", "space_group": "C2/m", "property": "plasma frequency and Fermi velocity", "method": {"name": "r²SCAN", "program": "The DFT code and BoltzTraP2 26.3.1", "known_error": "In our tests on 28 metals, its plasma frequencies missed the measured ones by 13% in the median and were mostly too high, most of all in the magnets Fe and FeSn, at 1.7 and 2.6 times the measured."}, "notes": ["BoltzTraP2 interpolated the bands from 842 irreducible k-points. The sums over the Fermi surface are at 300 K, without spin–orbit coupling. The plasma frequency is Drude's, unscreened. All electrons are taken to have one mean free path λ, which isn't calculated. Correlations that make electrons heavier are left out."], "values": {"plasma_frequency_eV": 4.53, "rms_fermi_velocity_1e5_m_per_s": 6.45, "resistivity_times_mean_free_path_1e-16_ohm_m2": 16.4, "lowest_plasma_frequency_eV": 3.47, "highest_plasma_frequency_eV": 5.55, "resistivity_times_mean_free_path_along_best_axis_1e-16_ohm_m2": 11.4, "resistivity_times_mean_free_path_along_worst_axis_1e-16_ohm_m2": 25.3}, "structure": {"cell": {"a": 12.724, "b": 3.716, "c": 8.169, "beta": 97.1}, "sites": [["Pt", "4i", 0.1487, 0, 0.3229], ["Au", "4i", 0.3433, 0, 0.1634], ["Ge", "4i", 0.0997, 0, 0.0215], ["Ge", "4i", 0.2103, 0, 0.6284], ["Ge", "4i", 0.4751, 0, 0.6454]], "relaxed_in": "r²SCAN", "starting_structure": "a calculated one from the Alexandria database"}, "ground_state": {"method": "r²SCAN", "program": "dft", "energy_above_hull_meV_per_atom": 68, "magnetic_order": "none"}, "notes_on_the_results": {"notes": ["The plasma frequency is 5.55 eV along b, 4.33 at 12° from [101] and 3.47 at 13° from [10−1], with a root mean square of 4.53. On their own k-mesh, these sums have 0.36 states per eV and atom at the Fermi level.", "The resistivity times λ is 11.4 × 10⁻¹⁶ Ω m² along b, 17.8 at 15° from [101] and 25.3 at 10° from [10−1], with a harmonic mean of 16.4."]}, "run_times": {"this_property": ["r²SCAN single point with band energies, 5 runs (10 atoms, 240 k-points): from 9 s (bands at 111 k-points) to 25 s (bands at 320 k-points) on 16 vCPUs (AMD EPYC), summing to 1.7 min.", "BoltzTraP2, band interpolation and Boltzmann transport, 3 runs (10 atoms): from 5 s (6 bands, 111 irreducible k-points) to 7 s (7 bands, 842 irreducible k-points) on 4 vCPUs (Intel Xeon), summing to 19 s.", "Together these used 28 vCPU-minutes."]}}